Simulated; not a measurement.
{"fragment": "NiCl", "formula": "NiCl", "covered_by": "Si*, 3 in the cell, or 2.6 a nm²", "face": "NiSi(111)", "about": "Part of a network of reactions for the thermal atomic layer deposition of NiSi on itself. The slab was cut from the crystal at rev-vdW-DF2's lattice (a = 5.156, b = 3.364, c = 5.600 Å), and is 8.2 Å thick, with its lowest 57% of atoms held and Ni and Si outermost. In rev-vdW-DF2 it had the lowest surface energy, by only 1 to 3%, of 39 endings of 9 low-index faces that aren't polar, each in its smallest cell, at chemical potentials midway between those of the film's equilibria with its two neighbouring solids. In rev-vdW-DF2's tests of this slab with Cl, CO and an adatom, a finer k-mesh than the energies' moved an energy of adsorption by up to 0.01 eV (0.8%), a wider cell (where the site was the same) by 0.009 eV (0.7%), and more held layers by 0.03 eV (2.3%), where the percentages are of those energies' mean size.", "method": "Plane-wave PAW DFT in our DFT code. rev-vdW-DF2 made the structures and vibrations, from starts that learned potentials proposed, and r²SCAN+rVV10, optB88-vdW and RPBE are single points on those structures. optB88-vdW is close kin to rev-vdW-DF2, so their agreement shows little. RPBE has no dispersion, so it binds large fragments too weakly, to the slab and to each other. A star marks what is adsorbed. Energies are electronic, with no zero-point energy unless they say so. PET-MAD ran with D3 dispersion. The slab is Ni42Si48, with its lowest 51 atoms held, in a cell of 1.16 nm² by 25 Å, with a dipole correction. Its k-mesh is 2×2 shifted for structures and 3×3 shifted for energies, which are extrapolated from a Gaussian smearing of 0.2 eV. Each energy had a search for lower electronic states. rev-vdW-DF2's also tested for a magnet, and the other methods have spin only where it found one. In a bond or a structure the slab's atoms are marked (s) and the layer's (l), and z is from the slab's highest atom under the layer alone. Atoms count as bonded within 1.22 times the sum of their covalent radii plus 0.1 Å, and hollows of different stacking aren't told apart. Wavenumbers are with the slab held still, so by the reduced mass the stretch of a bond to one of its atoms is too low, by up to about half where that atom is much the lighter. The layer is held still too, so the stretch of a heavy atom's bond to one of its light atoms can be several times too low. The layer serves as the surface. Its atoms stay near their places in the lowest arrangement found in which all touch the slab, and none of the slab's moves by over about 1.8 Å. Each energy is taken against that layer alone. Whatever the equation names is added to the whole layer. Whether such a layer would form, or last at a process's temperature, isn't tested here.", "the_layer_alone_in_rev-vdW-DF2": {"copies_by_their_bonds": {"Si to 2 Ni and 3 Si": 3}}, "known_errors": ["Against 9 binding energies of H, O and small molecules on Ru, Rh and Ir, derived from measurements, the mean absolute error was 0.33 eV (29% of the mean size) in rev-vdW-DF2, 0.49 (43%) in r²SCAN+rVV10, 0.33 (29%) in optB88-vdW and 0.29 (25%) in RPBE. In rev-vdW-DF2, all of them were too strong. RPBE's error is mostly that of NH₃ and two alkanes, which it binds too weakly or not at all. In rev-vdW-DF2, 7 differences between them of over 0.2 eV (0.61 on average) were 25% off, and 100% had the right sign. So rev-vdW-DF2 missed our pass mark (0.2 eV and 25%, with differences under 50% off and 85% right in sign). Trends between faces are barely tested. No measured case had a halogen, a precursor or a large ligand, or was on Mo or a compound.", "In all 26 whole reactions that were checked against tabulated enthalpies (of metal halides, carbonyls and RuO₄), all four methods put the way from the gaseous precursor to the film too far uphill, by a mean 1.6 to 1.9 eV a molecule (47% to 57% of the mean size). Their spread doesn't show this error, and how it's shared among the steps is unknown.", "That check is of clean faces. Among spectators only two values were checked, water's binding among O on Ru and CO's barrier to burning among O on Rh (with 0.44 of a layer, against the measured 0.5), and the mean absolute error was 0.18 eV (20% of the mean size) in rev-vdW-DF2, 0.33 (37%) in r²SCAN+rVV10, 0.18 (21%) in optB88-vdW and 0.27 (30%) in RPBE. These are too few for a pass.", "A lower arrangement may exist. A fragment that is no step's reactant has seldom had such a start.", "Of 161 random states and tops on covered faces, a search twice as long from another seed found one lower by over 0.1 eV for 29 (18%), by 1.12 eV at most, and only a higher one for 25. It found one for 1 of the 2 that had none.", "In 14 random cases with no spin in the narrower cells, VASP's r²SCAN+rVV10 gave the saddles' heights over their two ends within 0.008 eV of this program's on average (1.0% of their mean size), and 0.04 eV at worst."], "search": "The learned potential PET-MAD relaxed 40 starts, and then 16 changes to the lowest. Another learned potential relaxed the lowest again, with more starts. DFT relaxed 3 of the proposed structures.", "reaction": "Ni(solid) + HCl(g) → NiCl* + 0.5 H2(g)", "its_energy_eV": {"covered": {"rev-vdW-DF2": -1.55, "r²SCAN+rVV10": -1.64, "optB88-vdW": -1.57, "RPBE": -1.28, "range": "0.36 eV, 24% of their mean size (0.09 eV without RPBE)", "signs": "agree"}, "clean": {"rev-vdW-DF2": -1.9, "r²SCAN+rVV10": -2.05, "optB88-vdW": -1.91, "RPBE": -1.61}}, "rise_from_the_clean_face_eV": {"rev-vdW-DF2": 0.35, "r²SCAN+rVV10": 0.41, "optB88-vdW": 0.34, "RPBE": 0.34, "range": "0.07 eV, 19% of their mean size (0.07 eV without RPBE)", "signs": "agree"}, "in_rev-vdW-DF2": {"bonded": "Ni to 4 Si; Cl to 1 Si", "bonded_on_the_clean_face": "Ni to 2 Ni and 3 Si; Cl to 1 Si", "bonds_to_the_slab_Å": {"Ni1–Si(s)": [2.21, 2.21, 2.25], "Ni1–Si(l)": [2.5], "Cl2–Si(l)": [2.25]}, "own_bonds_Å": {"Ni1–Cl2": 2.31}, "bader_charge_e": -0.97, "bader_charges_e": {"Ni1": -0.33, "Cl2": -0.64}, "work_function_eV": {"the_layer_alone": 4.85, "with_it": 4.94}, "structure_Å": "Ni1 0.00 0.00 0.73; Cl2 -0.49 -1.35 2.54; Si(s) -1.26 -0.74 -0.92; Si(s) 0.15 1.98 -0.33; Si(s) 1.96 0.10 -0.28; Si(l) -0.39 -2.47 0.59"}, "run_times": ["a search for a fragment's layers with the learned potential PET-MAD (111 atoms): 1,681 s on 16 vCPUs (AMD EPYC).", "anneals by molecular dynamics, and relaxations with a learned potential, and not DFT (93 atoms): 109 s on one shared H100.", "relaxations with a learned potential, and not DFT, 2 runs (93 to 95 atoms): 1 to 11 s each on one shared H100.", "rev-vdW-DF2 relaxation of a slab in our DFT code, 5 runs (93 to 95 atoms): 56 to 229 s each on 16 vCPUs (AMD EPYC, Intel Xeon).", "rev-vdW-DF2 single point on a slab in our DFT code, with a search for lower electronic states, 3 runs (93 to 95 atoms): 19 to 491 s each on 16 vCPUs (AMD EPYC, Intel Xeon).", "a search for a fragment's poses with the learned potential PET-MAD (95 atoms): 157 s on 16 vCPUs (AMD EPYC).", "r²SCAN+rVV10 single point on a slab in our DFT code, with a search for lower electronic states, 2 runs (93 to 95 atoms): 116 to 563 s each on 16 vCPUs (AMD EPYC, Intel Xeon).", "optB88-vdW single point on a slab in our DFT code, with a search for lower electronic states, 2 runs (93 to 95 atoms): 39 to 116 s each on 16 vCPUs (AMD EPYC, Intel Xeon).", "RPBE single point on a slab in our DFT code, with a search for lower electronic states, 2 runs (93 to 95 atoms): 47 to 119 s each on 16 vCPUs (AMD EPYC, Intel Xeon).", "rev-vdW-DF2 force constants of an adsorbate by finite differences in our DFT code (95 atoms): 232 s on 16 vCPUs (AMD EPYC)."]}